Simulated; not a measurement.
{"material": "amorphous Zr₀.₈Hf₀.₂O₂ on Ga₂AsSb", "family": "amorphous insulators on silicon, germanium and other cubic channels", "design": {"channel": "Ga2AsSb", "host": "Zr", "guest": "Hf", "share": 0.2, "nitrogen": 0}, "what": "one periodic stack of amorphous Zr₀.₈Hf₀.₂O₂ and Ga₂AsSb(001), with two interfaces", "formula": "Ga48Hf9Zr36As20O102Sb20", "method": "A stack is periodic, with two abrupt interfaces on Ga₂AsSb(001), and has no native oxide, interlayer, hydrogen or fixed charge. Both of the channel's faces end in Ga. The insulator has just enough extra anions to take the electrons of the faces' cut bonds. The channel is an unstrained, ordered cell of eight atoms, and not a random alloy. The insulator was melted and quenched between the faces by the learned potential PET-MAD, with every mass set to 25 u, under restraints that keep the channel whole, its back bonds free of anions, the anions apart and the film unpolarised. Then r²SCAN relaxed it for up to about eight steps at one k-point, with the channel's inner planes held, and lined up the two sides by the potentials at their atoms. The insulator's edges are medians over 6 cells of the glass alone, which PET-MAD quenched and r²SCAN relaxed. They are from PBE0 with 1/ε∞ of exact exchange, in one snapshot of PET-MAD's zero-point and 300 K vibrations. The channel's edges are HSE06's at r²SCAN's lattice, with the valence edge raised as spin–orbit coupling raises r²SCAN's. The code is our DFT code, but for the channel's lattice and spin–orbit shift and the glass's ε∞, which are VASP's.", "check_against_measurements": {"summary": "This method failed its check, against internal photoemission from one group on 12 channels and photoemission from seven groups on silicon. Between channels, a change in the insulator's conduction edge over the channel's valence edge was 0.68 eV off (root mean square), where 0.5 was allowed and predicting no change gives 0.70. A change of insulator was 0.69 eV off for electrons, against 0.64, and 0.87 for holes, against 0.92. Without silica, both were about twice as far off as predicting no change. Against internal photoemission, the conduction edges of insulators other than silica lay 0.5 eV too low on silicon, on average, and 0.5 eV too high on germanium. Barriers for holes were 0.7 eV too high on average, and Al₂O₃'s and HfO₂'s on silicon 0.9 to 2.3 eV too high. Nine of the alloy channels weren't compared, SiGe among them. The channel's gap, which the barrier for electrons subtracts, is unchecked, as are the density, the permittivity and the bonds.", "properties": {}}, "caveats": ["The potential feels no long-range field, and it sets where the ions near the interface end up, and so the interface's dipole. Melting eight pairs again in r²SCAN moved their mean barriers by up to 0.7 eV, and the standard errors leave that out.", "A stack has a gap if r²SCAN gives it over 0.3 eV at its one k-point. The others are averaged in, and the mean is unsound if they are the majority.", "By our own rule, a cell is partly crystallised if its cations' strongest Bragg peak is over half a perfect crystal's. Glassy ones have 0.15 to 0.4 of it, and some lie between.", "The hybrid's gaps of these glasses can miss those of real films by about 2 eV either way. Silica's is 9.9 eV against a measured 8.9 (Afanas'ev and Stesmans, 2000)."], "this_stack": {"electron_barrier_ev": 1.965, "hole_barrier_ev": 3.154, "r2scan_gap_at_one_k_point_ev": 1.269}, "mean_of_all_stacks": {"electron_barrier_ev": 1.904, "hole_barrier_ev": 3.216, "percent_with_a_gap": 100.0}, "partly_crystallised": false, "strongest_bragg_peak_of_the_cations": 0.25, "mean_atom_of_the_channel_faces": {"bonds_to_insulator_anions": 2.062, "bonds_to_insulator_cations": 0.0, "bonds_along_the_face": 0.0, "share_with_under_four_bonds": 0.0}, "largest_force_left_ev_angstrom": 0.1, "quench_ps": 14.1, "structure_from_learned_potential": {"lattice_angstrom": [[11.814, 0.0, 0.0], [0.0, 11.814, 0.0], [0.0, 0.0, 30.913]], "sites_fractional": [["Ga", 0.9754, 0.9401, 0.4773], ["Ga", 0.2498, 0.2806, 0.4807], ["Ga", 0.9966, 0.4832, 0.4661], ["Ga", 0.2818, 0.7958, 0.4648], ["Ga", 0.5204, 0.977, 0.4866], ["Ga", 0.77, 0.3051, 0.4819], ["Ga", 0.4552, 0.4632, 0.478], ["Ga", 0.7626, 0.7394, 0.4792], ["As", 0.1236, 0.3635, 0.4248], ["Sb", 0.3874, 0.129, 0.4403], ["As", 0.1264, 0.8836, 0.4249], ["Sb", 0.3801, 0.6248, 0.4272], ["As", 0.617, 0.3752, 0.4313], ["Sb", 0.8734, 0.1251, 0.4404], ["As", 0.6366, 0.8693, 0.4335], ["Sb", 0.8762, 0.6242, 0.4227], ["Ga", 0.003, 0.2389, 0.3826], ["Ga", 0.2513, 0.0155, 0.3839], ["Ga", 0.0146, 0.7523, 0.3796], ["Ga", 0.2385, 0.4999, 0.3816], ["Ga", 0.5084, 0.2439, 0.3839], ["Ga", 0.7438, 0.0039, 0.3855], ["Ga", 0.5171, 0.7527, 0.3827], ["Ga", 0.7336, 0.4972, 0.3815], ["As", 0.125, 0.125, 0.3344], ["Sb", 0.375, 0.375, 0.3344], ["As", 0.125, 0.625, 0.3344], ["Sb", 0.375, 0.875, 0.3344], ["As", 0.625, 0.125, 0.3344], ["Sb", 0.875, 0.375, 0.3344], ["As", 0.625, 0.625, 0.3344], ["Sb", 0.875, 0.875, 0.3344], ["Ga", 0.0087, 0.0, 0.2866], ["Ga", 0.2413, 0.25, 0.2866], ["Ga", 0.0087, 0.5, 0.2866], ["Ga", 0.2413, 0.75, 0.2866], ["Ga", 0.5087, 0.0, 0.2866], ["Ga", 0.7413, 0.25, 0.2866], ["Ga", 0.5087, 0.5, 0.2866], ["Ga", 0.7413, 0.75, 0.2866], ["As", 0.125, 0.375, 0.2388], ["Sb", 0.375, 0.125, 0.2388], ["As", 0.125, 0.875, 0.2388], ["Sb", 0.375, 0.625, 0.2388], ["As", 0.625, 0.375, 0.2388], ["Sb", 0.875, 0.125, 0.2388], ["As", 0.625, 0.875, 0.2388], ["Sb", 0.875, 0.625, 0.2388], ["Ga", 0.0087, 0.25, 0.1911], ["Ga", 0.2413, 0.0, 0.1911], ["Ga", 0.0087, 0.75, 0.1911], ["Ga", 0.2413, 0.5, 0.1911], ["Ga", 0.5087, 0.25, 0.1911], ["Ga", 0.7413, 0.0, 0.1911], ["Ga", 0.5087, 0.75, 0.1911], ["Ga", 0.7413, 0.5, 0.1911], ["As", 0.125, 0.125, 0.1433], ["Sb", 0.375, 0.375, 0.1433], ["As", 0.125, 0.625, 0.1433], ["Sb", 0.375, 0.875, 0.1433], ["As", 0.625, 0.125, 0.1433], ["Sb", 0.875, 0.375, 0.1433], ["As", 0.625, 0.625, 0.1433], ["Sb", 0.875, 0.875, 0.1433], ["Ga", 0.0033, 0.0115, 0.0953], ["Ga", 0.2479, 0.2438, 0.0956], ["Ga", 0.0072, 0.5074, 0.0935], ["Ga", 0.2406, 0.7535, 0.0932], ["Ga", 0.5099, 0.0019, 0.0943], ["Ga", 0.7376, 0.257, 0.0936], ["Ga", 0.5027, 0.512, 0.0939], ["Ga", 0.7499, 0.7407, 0.0959], ["As", 0.1413, 0.3817, 0.05], ["Sb", 0.3786, 0.1268, 0.0425], ["As", 0.1305, 0.8968, 0.0492], ["Sb", 0.3796, 0.6421, 0.0395], ["As", 0.6311, 0.4003, 0.0477], ["Sb", 0.875, 0.138, 0.0436], ["As", 0.6399, 0.8765, 0.0526], ["Sb", 0.8772, 0.6278, 0.0416], ["Ga", 0.0419, 0.2478, 0.0044], ["Ga", 0.2341, 0.0135, 0.9916], ["Ga", 0.9836, 0.8063, 0.0063], ["Ga", 0.2562, 0.4911, 0.9954], ["Ga", 0.484, 0.301, 0.008], ["Ga", 0.761, 0.9808, 0.0008], ["Ga", 0.5534, 0.7557, 0.9984], ["Ga", 0.7221, 0.5217, 0.9837], ["Zr", 0.8509, 0.2517, 0.5958], ["O", 0.4798, 0.3804, 0.7133], ["O", 0.4725, 0.2952, 0.8735], ["Zr", 0.9305, 0.8521, 0.9093], ["Zr", 0.7245, 0.5823, 0.7975], ["Zr", 0.561, 0.4951, 0.6649], ["O", 0.3834, 0.4038, 0.9769], ["Zr", 0.8436, 0.1319, 0.8569], ["Zr", 0.9891, 0.4789, 0.9224], ["O", 0.601, 0.0066, 0.5373], ["O", 0.8187, 0.6149, 0.7339], ["Zr", 0.9842, 0.3472, 0.8088], ["O", 0.5762, 0.0973, 0.698], ["O", 0.8154, 0.4369, 0.7862], ["Zr", 0.4234, 0.5065, 0.7574], ["O", 0.9019, 0.6409, 0.5712], ["Zr", 0.8128, 0.5138, 0.5541], ["O", 0.4656, 0.4036, 0.6217], ["Hf", 0.727, 0.8403, 0.8255], ["O", 0.9699, 0.4725, 0.8567], ["Zr", 0.3101, 0.305, 0.6101], ["O", 0.9285, 0.404, 0.5914], ["Hf", 0.4775, 0.4162, 0.9195], ["Zr", 0.0816, 0.4585, 0.6313], ["O", 0.8051, 0.0692, 0.7102], ["Zr", 0.167, 0.7626, 0.6437], ["Hf", 0.0179, 0.634, 0.8282], ["O", 0.6699, 0.498, 0.5912], ["O", 0.5948, 0.4631, 0.7896], ["O", 0.9765, 0.2462, 0.8667], ["O", 0.9939, 0.8963, 0.7561], ["Zr", 0.6737, 0.304, 0.7936], ["O", 0.0864, 0.5445, 0.5073], ["O", 0.3005, 0.9506, 0.9436], ["O", 0.345, 0.1612, 0.8197], ["Zr", 0.1681, 0.8464, 0.7397], ["O", 0.3244, 0.107, 0.735], ["O", 0.8464, 0.9681, 0.8297], ["Zr", 0.5563, 0.6248, 0.5651], ["Zr", 0.1245, 0.5804, 0.7269], ["O", 0.6222, 0.496, 0.9372], ["O", 0.5136, 0.7956, 0.9423], ["O", 0.7334, 0.0441, 0.6307], ["O", 0.0168, 0.112, 0.7926], ["O", 0.1225, 0.693, 0.584], ["O", 0.1619, 0.3335, 0.6527], ["Zr", 0.2183, 0.5786, 0.541], ["O", 0.8705, 0.7225, 0.8055], ["O", 0.0533, 0.7473, 0.6996], ["Zr", 0.1532, 0.6992, 0.9158], ["O", 0.5054, 0.043, 0.8944], ["O", 0.5107, 0.8551, 0.7296], ["O", 0.7357, 0.2982, 0.5416], ["O", 0.8902, 0.8168, 0.5004], ["Zr", 0.627, 0.1468, 0.9226], ["O", 0.149, 0.555, 0.9535], ["O", 0.2029, 0.1517, 0.6108], ["Zr", 0.4146, 0.8884, 0.9025], ["O", 0.6043, 0.9586, 0.8041], ["Hf", 0.8838, 0.7747, 0.7317], ["O", 0.8218, 0.8761, 0.5845], ["O", 0.3139, 0.4456, 0.8948], ["Zr", 0.1376, 0.0687, 0.5595], ["O", 0.7966, 0.1538, 0.9169], ["O", 0.1671, 0.6018, 0.8594], ["O", 0.0299, 0.8725, 0.6184], ["O", 0.1685, 0.593, 0.658], ["O", 0.5659, 0.795, 0.8597], ["O", 0.7027, 0.6461, 0.5235], ["Zr", 0.6564, 0.9216, 0.5886], ["O", 0.2687, 0.505, 0.7342], ["O", 0.9927, 0.4971, 0.6881], ["O", 0.1594, 0.295, 0.8103], ["O", 0.3096, 0.7419, 0.8928], ["O", 0.7246, 0.6025, 0.86], ["O", 0.3541, 0.4464, 0.8131], ["Zr", 0.5672, 0.3364, 0.5726], ["O", 0.9488, 0.1164, 0.5872], ["O", 0.1186, 0.1195, 0.9766], ["O", 0.0317, 0.51, 0.7791], ["O", 0.6482, 0.0358, 0.9674], ["O", 0.8673, 0.4293, 0.4969], ["O", 0.5844, 0.8701, 0.6506], ["Zr", 0.0738, 0.1707, 0.9134], ["O", 0.6325, 0.722, 0.7882], ["O", 0.8756, 0.8956, 0.9728], ["O", 0.7178, 0.4609, 0.6775], ["O", 0.3886, 0.6361, 0.5525], ["Hf", 0.0194, 0.9476, 0.8171], ["O", 0.0335, 0.3176, 0.9487], ["O", 0.1308, 0.183, 0.7262], ["O", 0.2312, 0.7478, 0.5177], ["O", 0.8248, 0.8571, 0.6779], ["Zr", 0.6677, 0.9372, 0.7046], ["O", 0.7552, 0.8675, 0.7544], ["O", 0.4, 0.6648, 0.7968], ["O", 0.0659, 0.8109, 0.9519], ["O", 0.716, 0.2916, 0.7313], ["Zr", 0.2052, 0.1097, 0.6754], ["O", 0.8717, 0.2519, 0.6615], ["Zr", 0.6278, 0.6703, 0.9062], ["Zr", 0.9569, 0.1501, 0.7283], ["Hf", 0.3075, 0.311, 0.8525], ["Hf", 0.3557, 0.819, 0.5572], ["O", 0.1984, 0.9404, 0.6838], ["Zr", 0.7141, 0.1956, 0.6775], ["Zr", 0.451, 0.7585, 0.6761], ["O", 0.2857, 0.7492, 0.707], ["O", 0.6737, 0.2613, 0.6187], ["Zr", 0.4543, 0.2044, 0.7185], ["O", 0.8533, 0.485, 0.9531], ["Zr", 0.8485, 0.4441, 0.7184], ["O", 0.5536, 0.2755, 0.9543], ["O", 0.536, 0.4675, 0.5289], ["O", 0.536, 0.2054, 0.7788], ["O", 0.0513, 0.8149, 0.8574], ["O", 0.9814, 0.6562, 0.9013], ["Zr", 0.5036, 0.084, 0.83], ["O", 0.832, 0.2383, 0.8063], ["O", 0.183, 0.9617, 0.7911], ["Zr", 0.9007, 0.9822, 0.639], ["O", 0.4242, 0.2529, 0.5647], ["O", 0.218, 0.2073, 0.8923], ["O", 0.6775, 0.6768, 0.9733], ["O", 0.9567, 0.3131, 0.7419], ["O", 0.4957, 0.6108, 0.7101], ["O", 0.1719, 0.1887, 0.5186], ["O", 0.5302, 0.6431, 0.6313], ["O", 0.486, 0.5777, 0.8867], ["O", 0.3997, 0.9278, 0.8337], ["O", 0.2175, 0.4491, 0.5854], ["O", 0.6606, 0.1661, 0.8497], ["O", 0.9938, 0.0208, 0.8868], ["O", 0.7764, 0.8119, 0.8902], ["O", 0.1225, 0.7048, 0.7776], ["O", 0.3132, 0.4182, 0.4986], ["Hf", 0.4879, 0.815, 0.7962], ["Zr", 0.3406, 0.5889, 0.8534], ["O", 0.0181, 0.0705, 0.6735], ["Zr", 0.2024, 0.1383, 0.7836], ["O", 0.2634, 0.9581, 0.5646], ["O", 0.0414, 0.9407, 0.5316], ["O", 0.3596, 0.2112, 0.6628], ["Hf", 0.9705, 0.7947, 0.5632], ["O", 0.4018, 0.8733, 0.4951], ["O", 0.5374, 0.8013, 0.5663], ["O", 0.3351, 0.7895, 0.6247]]}, "structure_after_r2scan": {"lattice_angstrom": [[11.814, 0.0, 0.0], [0.0, 11.814, 0.0], [0.0, 0.0, 30.913]], "sites_fractional": [["Ga", 0.971, 0.9349, 0.4805], ["Ga", 0.2476, 0.2767, 0.4793], ["Ga", 0.9887, 0.4723, 0.4667], ["Ga", 0.2741, 0.7828, 0.4656], ["Ga", 0.51, 0.9645, 0.4874], ["Ga", 0.7613, 0.2949, 0.4828], ["Ga", 0.4476, 0.4576, 0.4783], ["Ga", 0.7565, 0.7315, 0.4812], ["As", 0.1197, 0.3592, 0.4244], ["Sb", 0.3868, 0.1248, 0.4407], ["As", 0.1222, 0.8801, 0.4268], ["Sb", 0.3773, 0.6194, 0.4269], ["As", 0.6124, 0.3711, 0.4318], ["Sb", 0.8705, 0.1192, 0.442], ["As", 0.6336, 0.8643, 0.4347], ["Sb", 0.8732, 0.6197, 0.4246], ["Ga", 0.9988, 0.2341, 0.3825], ["Ga", 0.2479, 0.012, 0.3846], ["Ga", 0.0108, 0.7489, 0.3804], ["Ga", 0.2349, 0.4966, 0.3813], ["Ga", 0.5066, 0.2405, 0.3834], ["Ga", 0.7415, 0.0009, 0.3859], ["Ga", 0.515, 0.7496, 0.3828], ["Ga", 0.7314, 0.4951, 0.3818], ["As", 0.125, 0.125, 0.3344], ["Sb", 0.375, 0.375, 0.3344], ["As", 0.125, 0.625, 0.3344], ["Sb", 0.375, 0.875, 0.3344], ["As", 0.625, 0.125, 0.3344], ["Sb", 0.875, 0.375, 0.3344], ["As", 0.625, 0.625, 0.3344], ["Sb", 0.875, 0.875, 0.3344], ["Ga", 0.0087, 0.0, 0.2866], ["Ga", 0.2413, 0.25, 0.2866], ["Ga", 0.0087, 0.5, 0.2866], ["Ga", 0.2413, 0.75, 0.2866], ["Ga", 0.5087, 0.0, 0.2866], ["Ga", 0.7413, 0.25, 0.2866], ["Ga", 0.5087, 0.5, 0.2866], ["Ga", 0.7413, 0.75, 0.2866], ["As", 0.125, 0.375, 0.2388], ["Sb", 0.375, 0.125, 0.2388], ["As", 0.125, 0.875, 0.2388], ["Sb", 0.375, 0.625, 0.2388], ["As", 0.625, 0.375, 0.2388], ["Sb", 0.875, 0.125, 0.2388], ["As", 0.625, 0.875, 0.2388], ["Sb", 0.875, 0.625, 0.2388], ["Ga", 0.0087, 0.25, 0.1911], ["Ga", 0.2413, 0.0, 0.1911], ["Ga", 0.0087, 0.75, 0.1911], ["Ga", 0.2413, 0.5, 0.1911], ["Ga", 0.5087, 0.25, 0.1911], ["Ga", 0.7413, 0.0, 0.1911], ["Ga", 0.5087, 0.75, 0.1911], ["Ga", 0.7413, 0.5, 0.1911], ["As", 0.125, 0.125, 0.1433], ["Sb", 0.375, 0.375, 0.1433], ["As", 0.125, 0.625, 0.1433], ["Sb", 0.375, 0.875, 0.1433], ["As", 0.625, 0.125, 0.1433], ["Sb", 0.875, 0.375, 0.1433], ["As", 0.625, 0.625, 0.1433], ["Sb", 0.875, 0.875, 0.1433], ["Ga", 0.0007, 0.0123, 0.0956], ["Ga", 0.2468, 0.2424, 0.0958], ["Ga", 0.0044, 0.5083, 0.0939], ["Ga", 0.2387, 0.7526, 0.0937], ["Ga", 0.5077, 0.0021, 0.0946], ["Ga", 0.7361, 0.2559, 0.094], ["Ga", 0.5, 0.5124, 0.0943], ["Ga", 0.7488, 0.7403, 0.0962], ["As", 0.1322, 0.3754, 0.0512], ["Sb", 0.371, 0.1195, 0.0423], ["As", 0.1226, 0.8914, 0.05], ["Sb", 0.3711, 0.6365, 0.0398], ["As", 0.624, 0.395, 0.0483], ["Sb", 0.8657, 0.131, 0.0433], ["As", 0.6322, 0.8712, 0.0534], ["Sb", 0.8713, 0.6234, 0.0411], ["Ga", 0.0325, 0.241, 0.0057], ["Ga", 0.2226, 0.0042, 0.9924], ["Ga", 0.9728, 0.8036, 0.0071], ["Ga", 0.2443, 0.4828, 0.9972], ["Ga", 0.475, 0.2946, 0.0099], ["Ga", 0.7471, 0.9752, 0.0004], ["Ga", 0.5433, 0.7493, 0.9996], ["Ga", 0.7072, 0.5121, 0.9852], ["Zr", 0.8264, 0.2439, 0.5988], ["O", 0.4563, 0.3643, 0.715], ["O", 0.4537, 0.2791, 0.8761], ["Zr", 0.9113, 0.8342, 0.9103], ["Zr", 0.7044, 0.5666, 0.7983], ["Zr", 0.538, 0.4763, 0.6675], ["O", 0.3713, 0.3954, 0.9793], ["Zr", 0.8228, 0.1167, 0.8585], ["Zr", 0.9715, 0.4662, 0.9242], ["O", 0.5862, 0.9898, 0.5396], ["O", 0.7979, 0.5973, 0.7337], ["Zr", 0.9623, 0.3329, 0.8113], ["O", 0.5539, 0.0794, 0.7011], ["O", 0.7916, 0.4216, 0.7864], ["Zr", 0.4015, 0.4907, 0.7597], ["O", 0.8911, 0.6306, 0.5719], ["Zr", 0.804, 0.5027, 0.5542], ["O", 0.4498, 0.3846, 0.6221], ["Hf", 0.7052, 0.8245, 0.826], ["O", 0.95, 0.4597, 0.8586], ["Zr", 0.2954, 0.2885, 0.6105], ["O", 0.9148, 0.3928, 0.5937], ["Hf", 0.4604, 0.4038, 0.9213], ["Zr", 0.0637, 0.4382, 0.6328], ["O", 0.7866, 0.0533, 0.7126], ["Zr", 0.1491, 0.744, 0.645], ["Hf", 0.9987, 0.6205, 0.8291], ["O", 0.662, 0.4807, 0.5911], ["O", 0.5716, 0.4477, 0.7911], ["O", 0.9567, 0.231, 0.8693], ["O", 0.9711, 0.8766, 0.7578], ["Zr", 0.6498, 0.289, 0.7956], ["O", 0.0762, 0.5303, 0.5092], ["O", 0.2852, 0.9355, 0.9449], ["O", 0.3224, 0.144, 0.8212], ["Zr", 0.1447, 0.8316, 0.7404], ["O", 0.301, 0.0946, 0.7364], ["O", 0.8228, 0.9532, 0.8303], ["Zr", 0.5481, 0.6051, 0.5665], ["Zr", 0.1035, 0.564, 0.7284], ["O", 0.6035, 0.4873, 0.9395], ["O", 0.4984, 0.783, 0.9435], ["O", 0.7032, 0.0155, 0.6386], ["O", 0.9917, 0.0985, 0.7935], ["O", 0.1109, 0.6815, 0.5846], ["O", 0.1424, 0.3083, 0.6521], ["Zr", 0.2104, 0.5605, 0.5415], ["O", 0.8476, 0.7025, 0.8064], ["O", 0.0323, 0.7295, 0.7009], ["Zr", 0.1363, 0.6863, 0.9185], ["O", 0.4841, 0.0272, 0.8953], ["O", 0.487, 0.8363, 0.7304], ["O", 0.7207, 0.2852, 0.5421], ["O", 0.8852, 0.8112, 0.5026], ["Zr", 0.6042, 0.1342, 0.9229], ["O", 0.1339, 0.5442, 0.9562], ["O", 0.1859, 0.1306, 0.6098], ["Zr", 0.397, 0.8716, 0.9034], ["O", 0.582, 0.9403, 0.8046], ["Hf", 0.8616, 0.7567, 0.7317], ["O", 0.8064, 0.8622, 0.5858], ["O", 0.2941, 0.4282, 0.8969], ["Zr", 0.1589, 0.0511, 0.5548], ["O", 0.775, 0.1385, 0.9181], ["O", 0.1458, 0.589, 0.862], ["O", 0.0124, 0.8551, 0.6214], ["O", 0.148, 0.5747, 0.6592], ["O", 0.5453, 0.779, 0.8607], ["O", 0.6941, 0.633, 0.5242], ["Zr", 0.6405, 0.905, 0.5906], ["O", 0.2464, 0.487, 0.7363], ["O", 0.9753, 0.475, 0.6897], ["O", 0.1374, 0.2793, 0.8126], ["O", 0.2922, 0.7248, 0.8949], ["O", 0.7023, 0.5852, 0.8609], ["O", 0.333, 0.4281, 0.8149], ["Zr", 0.5526, 0.3176, 0.5725], ["O", 0.8961, 0.0979, 0.5927], ["O", 0.1054, 0.1099, 0.9787], ["O", 0.0103, 0.4955, 0.7809], ["O", 0.6283, 0.0248, 0.9686], ["O", 0.8594, 0.4171, 0.498], ["O", 0.5631, 0.8462, 0.6518], ["Zr", 0.0537, 0.1545, 0.9153], ["O", 0.6106, 0.7053, 0.7893], ["O", 0.8598, 0.8856, 0.9736], ["O", 0.6939, 0.4401, 0.6795], ["O", 0.381, 0.6169, 0.5528], ["Hf", 0.9957, 0.9337, 0.8177], ["O", 0.0194, 0.3062, 0.9499], ["O", 0.1087, 0.1698, 0.7274], ["O", 0.2242, 0.7333, 0.519], ["O", 0.8047, 0.8386, 0.6787], ["Zr", 0.6478, 0.9192, 0.7039], ["O", 0.7332, 0.8486, 0.7547], ["O", 0.3786, 0.6464, 0.799], ["O", 0.0514, 0.8034, 0.9528], ["O", 0.6908, 0.2712, 0.7337], ["Zr", 0.1836, 0.0975, 0.6761], ["O", 0.849, 0.2419, 0.6664], ["Zr", 0.6092, 0.6564, 0.9076], ["Zr", 0.9357, 0.1377, 0.7275], ["Hf", 0.289, 0.2932, 0.8545], ["Hf", 0.3536, 0.7979, 0.5574], ["O", 0.1788, 0.9285, 0.686], ["Zr", 0.6923, 0.1762, 0.6801], ["Zr", 0.4307, 0.7407, 0.6768], ["O", 0.2615, 0.7322, 0.7074], ["O", 0.6547, 0.2406, 0.62], ["Zr", 0.4325, 0.1878, 0.7203], ["O", 0.8355, 0.4687, 0.9544], ["Zr", 0.828, 0.4255, 0.7191], ["O", 0.5408, 0.2662, 0.9559], ["O", 0.5264, 0.4495, 0.5296], ["O", 0.5115, 0.1899, 0.7809], ["O", 0.0262, 0.7996, 0.8572], ["O", 0.9631, 0.6447, 0.905], ["Zr", 0.4816, 0.0652, 0.8307], ["O", 0.8084, 0.2309, 0.8111], ["O", 0.1587, 0.9477, 0.7919], ["Zr", 0.8814, 0.9663, 0.6395], ["O", 0.4085, 0.2353, 0.5651], ["O", 0.1975, 0.1891, 0.8936], ["O", 0.6645, 0.6672, 0.9748], ["O", 0.9338, 0.2981, 0.7452], ["O", 0.4721, 0.5936, 0.7113], ["O", 0.174, 0.1814, 0.5168], ["O", 0.5117, 0.6218, 0.6322], ["O", 0.4652, 0.5625, 0.8885], ["O", 0.3788, 0.9099, 0.8342], ["O", 0.2029, 0.4341, 0.5876], ["O", 0.6387, 0.1467, 0.8508], ["O", 0.9732, 0.0048, 0.8873], ["O", 0.7565, 0.7949, 0.8912], ["O", 0.1034, 0.6887, 0.779], ["O", 0.3036, 0.4162, 0.4999], ["Hf", 0.4661, 0.7968, 0.7965], ["Zr", 0.3192, 0.5711, 0.8558], ["O", 0.9988, 0.0574, 0.6733], ["Zr", 0.1786, 0.1244, 0.785], ["O", 0.2865, 0.9523, 0.5615], ["O", 0.0396, 0.9345, 0.5352], ["O", 0.3401, 0.1943, 0.6634], ["Hf", 0.9602, 0.7827, 0.5649], ["O", 0.3991, 0.8533, 0.4949], ["O", 0.5291, 0.7804, 0.5675], ["O", 0.317, 0.7739, 0.6247]]}, "definitions": "The barrier for holes is the channel's valence edge less the insulator's, and that for electrons is the insulator's conduction edge less the channel's. By our own rule, the glass's valence edge passes over one filled level for every 20 anions, which in oxides usually puts it 0.2 to 0.7 eV under the highest, and with nitrogen can put it further. Its conduction edge passes over up to as many empty levels that are spread over fewer than ten atoms.", "run_times": ["r²SCAN and HSE06 on the channel's crystal in our DFT code (8 atoms): 91 s on 16 vCPUs (AMD EPYC).", "melt, quench and vibrations of the glass with PET-MAD, 6 runs (105 atoms): 776 to 2,480 s each on 4 vCPUs (AMD EPYC, Intel Xeon).", "r²SCAN relaxation of the glass in our DFT code, 6 runs (105 atoms): 126 to 591 s each on 16 vCPUs (AMD EPYC, Intel Xeon).", "levels of the glass in our DFT code, once with HSE06 and twice with dielectric-dependent PBE0, 6 runs (105 atoms): 230 to 538 s each on 16 vCPUs (AMD EPYC, Intel Xeon).", "melt and quench of the insulator on the channel with PET-MAD, 10 runs (235 atoms): 645 to 1,316 s each on 16 vCPUs (AMD EPYC, Intel Xeon).", "r²SCAN relaxation of the stack in our DFT code, 10 runs (235 atoms): 306 to 740 s each on 16 vCPUs (AMD EPYC, Intel Xeon)."]}